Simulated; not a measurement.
{"formula": "SrAgAuZn", "space_group": "R3m", "property": "relaxed structure and formation energy", "method": {"name": "r²SCAN", "program": "dft", "known_error": "On alloys and other crystals with few anions or none in our tests, it missed measured formation enthalpies by 0.05 eV per atom and volumes by 1.5% on average. Its competing phases and elements may have used any of our builds. Put on one zero, their energies agreed within 0.13 meV per atom in nine of ten, but about one magnetic run in fifty ended in another state."}, "notes": ["A learned potential took the relaxation's first steps, and DFT finished it. No distortion of lower symmetry was looked for, except any that an order of spins or orbitals brings, so the crystal may be unstable against one.", "The values with spin–orbit coupling rest on a further run, with no atom moved. All the others leave it out.", "The hull is built from a list of measured and predicted phases of these elements, in the same method. Most of those were relaxed by a learned potential and then loosely by DFT, which in a few left the potential's cell as it was.", "In our tests the cohesive energies of 22 transition metals missed by 0.4 eV per atom on average, and a compound carries its elements' errors in proportion.", "The states at the Fermi level are averaged over about 0.1 eV.", "The formation energy is relative to fcc Sr (ferromagnetic in r²SCAN, unlike the real metal; the moments lower that metal by about 8 meV per Sr atom), fcc Ag, fcc Au and hcp Zn.", "Our list of phases has no other structure of this formula, so none was compared."], "structure": {"cell": {"a": 4.544, "c": 15.947}, "sites": [["Sr", "3a", 0, 0, 0], ["Ag", "3a", 0, 0, 0.2012], ["Au", "3a", 0, 0, 0.796], ["Zn", "3a", 0, 0, 0.4926]], "relaxed_in": "r²SCAN", "before_relaxation": {"source": "a calculated one from the Alexandria database", "space_group": "R3m", "cell": {"a": 4.617, "c": 15.859}, "sites": [["Sr", "3a", 0, 0, 0], ["Ag", "3a", 0, 0, 0.203], ["Au", "3a", 0, 0, 0.7942], ["Zn", "3a", 0, 0, 0.4885]]}}, "values": {"formation_energy_eV_per_atom": -0.429, "energy_above_hull_meV_per_atom": 47, "cohesive_energy_eV_per_atom": 2.82, "band_gap_eV": 0.0, "states_at_fermi_level_per_eV_per_atom": 0.39, "unenhanced_sommerfeld_coefficient_mJ_per_K2_per_mol_of_atoms": 0.93, "density_g_per_cm3": 8.0, "volume_Å3_per_atom": 23.76, "magnetic_order": "none", "formation_energy_with_spin_orbit_eV_per_atom": -0.435, "band_gap_with_spin_orbit_eV": 0.0, "states_at_fermi_level_with_spin_orbit_per_eV_per_atom": 0.39, "dimensions_of_bonding": 3, "is_polar": true, "nearest_neighbours_Å": {"Au–Zn": 2.67, "Ag–Zn": 2.71, "Sr–Ag": 3.21}, "neighbours": {"Sr": "4 Ag (1 at 3.21 and 3 at 3.36 Å), 4 Au (1 at 3.25 and 3 at 3.34 Å) and 6 Zn (3 at 3.65 and 3 at 3.82 Å)", "Ag": "3 Zn at 2.71 Å, 3 Au at 2.86 Å and 4 Sr (1 at 3.21 and 3 at 3.36 Å)", "Au": "3 Zn at 2.67 Å, 3 Ag at 2.86 Å and 4 Sr (1 at 3.25 and 3 at 3.34 Å)", "Zn": "3 Au at 2.67 Å, 3 Ag at 2.71 Å and 6 Sr (3 at 3.65 and 3 at 3.82 Å) [distorted icosahedron]"}, "lowest_mixture_of_other_formulas": [{"formula": "Sr3Au4Zn4", "space_group": "Immm", "share_of_atoms": 0.55, "formation_energy_eV_per_atom": -0.598, "structure_is_from": "OQMD"}, {"formula": "SrAg5", "space_group": "P6/mmm", "share_of_atoms": 0.3, "formation_energy_eV_per_atom": -0.181, "structure_is_from": "the Materials Project"}, {"formula": "SrAuZn", "space_group": "P-6m2", "share_of_atoms": 0.15, "formation_energy_eV_per_atom": -0.617, "structure_is_from": "Alexandria"}], "energy_above_that_mixture_meV_per_atom": 47}, "notes_on_the_results": {"notes": ["No lower state came from starting with parallel spins."]}, "run_times": {"relaxation_and_ground_state": ["The learned potential PET-MAD, first guess at the structure, which DFT may not use (4 atoms): 17 s on 4 vCPUs (AMD EPYC).", "r²SCAN single point, 4 runs (4 atoms): from 8 s (432 k-points, light settings) to 14 s (432 k-points, spin-polarised, light settings) on 4 vCPUs (Intel Xeon), summing to 48 s.", "r²SCAN relaxation (4 atoms, 448 k-points, 5 steps): 25 s on 4 vCPUs (Intel Xeon).", "r²SCAN relaxation (4 atoms, 2,560 k-points, 5 steps): 37 s on 16 vCPUs (Intel Xeon).", "r²SCAN single point with band energies (4 atoms, 675 k-points, bands at 264 k-points): 46 s on 4 vCPUs (Intel Xeon).", "r²SCAN single point with density of states (4 atoms, 1,600 k-points): 39 s on 4 vCPUs (Intel Xeon).", "r²SCAN+SOC single point with density of states (4 atoms, 1,600 k-points): 17 s on 16 vCPUs (AMD EPYC).", "Together these used 26 vCPU-minutes."]}}